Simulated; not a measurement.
{"formula": "Rh2CuSi", "space_group": "P4/mmm", "property": "plasma frequency and Fermi velocity", "method": {"name": "r²SCAN", "program": "The DFT code and BoltzTraP2 26.3.1", "known_error": "In our tests on 28 metals, its plasma frequencies missed the measured ones by 13% in the median and were mostly too high, most of all in the magnets Fe and FeSn, at 1.7 and 2.6 times the measured."}, "notes": ["BoltzTraP2 interpolated the bands from 360 irreducible k-points. The sums over the Fermi surface are at 300 K, without spin–orbit coupling. The plasma frequency is Drude's, unscreened. All electrons are taken to have one mean free path λ, which isn't calculated. Correlations that make electrons heavier are left out."], "values": {"plasma_frequency_eV": 5.06, "rms_fermi_velocity_1e5_m_per_s": 5.76, "resistivity_times_mean_free_path_1e-16_ohm_m2": 12.3, "lowest_plasma_frequency_eV": 4.4, "highest_plasma_frequency_eV": 5.37, "resistivity_times_mean_free_path_along_best_axis_1e-16_ohm_m2": 11.0, "resistivity_times_mean_free_path_along_worst_axis_1e-16_ohm_m2": 16.1}, "structure": {"cell": {"a": 2.876, "c": 6.095}, "sites": [["Rh", "2g", 0, 0, 0.2722], ["Cu", "1c", 0.5, 0.5, 0], ["Si", "1d", 0.5, 0.5, 0.5]], "relaxed_in": "r²SCAN", "starting_structure": "a calculated one from the Alexandria database"}, "ground_state": {"method": "r²SCAN", "program": "dft", "energy_above_hull_meV_per_atom": 43, "magnetic_order": "none"}, "notes_on_the_results": {"notes": ["The plasma frequency is 5.37 eV in the ab plane and 4.40 along c, with a root mean square of 5.06. On their own k-mesh, these sums have 0.37 states per eV and atom at the Fermi level.", "The resistivity times λ is 11.0 × 10⁻¹⁶ Ω m² in the ab plane and 16.1 along c, with a harmonic mean of 12.3.", "The remaining notes are on the crystal's structure and ground state.", "The crystal lies 43 meV per atom above another structure of this formula, one from the Materials Project in space group Fm-3m."]}, "run_times": {"this_property": ["r²SCAN single point with band energies, 3 runs (4 atoms, 968 k-points): from 8 s (bands at 360 k-points) to 11 s (bands at 320 k-points) on 4 vCPUs (Intel Xeon), summing to 29 s.", "BoltzTraP2, band interpolation and Boltzmann transport, 2 runs (4 atoms, 6 bands): 7 s (360 irreducible k-points) and 11 s (147 irreducible k-points) on 4 vCPUs (AMD EPYC).", "Together these used 3.1 vCPU-minutes."]}}